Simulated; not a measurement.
{"formula": "Sc2RuGa2", "space_group": "C2/m", "property": "orbital make-up of the electronic states", "method": {"name": "r²SCAN, with Löwdin's projections of the states", "program": "our DFT code", "known_error": "In our tests on 61 crystals, our DFT code and VASP agreed within 0.05 eV on a centre and 1 point on a share nine times in ten, but another choice of orbitals often changes a share by 10 to 60% of itself, and typically moves a centre by 0.1 eV, or by 0.3 for an early metal's d and 0.7 for a metal's p."}, "notes": ["Our DFT code projects the states on free atoms' orbitals, made orthogonal by Löwdin's method, and our own script averages over energy, so counts and shares are approximate.", "A shell's centre is the mean energy of the middle 80% of its filled states, over all its element's atoms, and its marks are the means around their 10% and 90% points. Its count includes its share of the bonds, so a formally empty shell has one too.", "Energies are from the Fermi level, and states are counted down to −12 eV, or −17 for Sc 3d, Ga 4s and Ga 4p. A shell may have gaps between its marks, so its centre is a mean and needn't be a level. Weight in a distant band can pull a mark far out, and the centre too.", "Densities of states are of both spins, and are converged to about 5%, except beside narrow peaks and in dips. Those at the Fermi level are averaged over about 0.1 eV, so beside a steep edge they take in its tail.", "The rest of the states lies in shells that aren't named, such as most elements' outer s, or in no orbital, as between the atoms. Most metals' empty p shells aren't projected on, so their neighbours' counts and shares take in part of that weight.", "The d shell of Sc is wide enough to take in part of the neighbours' states, so its weight in the filled states and at the Fermi level can be too high."], "values": {"filled_shells": {"Sc 3d": {"electrons_per_atom": 1.8, "centre_eV": -1.8, "lower_mark_eV": -5.0, "upper_mark_eV": -0.3}, "Ru 4d": {"electrons_per_atom": 7.5, "centre_eV": -2.2, "lower_mark_eV": -3.8, "upper_mark_eV": -1.0}, "Ga 4s": {"electrons_per_atom": 1.2, "centre_eV": -6.6, "lower_mark_eV": -8.5, "upper_mark_eV": -2.8}, "Ga 4p": {"electrons_per_atom": 2.4, "centre_eV": -2.56, "lower_mark_eV": -6.0, "upper_mark_eV": -0.5}}, "states_at_the_fermi_level_per_eV_per_atom": 0.39, "mean_states_per_eV_per_atom_in_ranges_from_the_fermi_level": {"−1.5 to 0 eV": 0.68, "−0.3 to 0 eV": 0.53, "0 to 0.3 eV": 0.4, "0 to 1.5 eV": 0.62}, "shares_at_the_fermi_level_percent": {"Sc 3d": 50, "Ga 4p": 27, "Ru 4d": 15, "Ga 4s": 2, "the rest": 7}, "states_at_the_fermi_level_per_eV_per_atom_of_its_element": {"Sc 3d": 0.49, "Ru 4d": 0.29, "Ga 4s": 0.02, "Ga 4p": 0.26}}, "structure": {"cell": {"a": 10.69, "b": 3.422, "c": 10.737, "beta": 112.99}, "sites": [["Sc", "4i", 0.0037, 0, 0.1781], ["Sc", "4i", 0.1958, 0, 0.6247], ["Ru", "4i", 0.3007, 0, 0.1798], ["Ga", "4i", 0.3621, 0, 0.9583], ["Ga", "4i", 0.4669, 0, 0.6035]], "relaxed_in": "r²SCAN", "starting_structure": "a calculated one from the Alexandria database"}, "ground_state": {"method": "r²SCAN", "program": "our DFT code", "energy_above_hull_meV_per_atom": 84, "magnetic_order": "none"}, "notes_on_the_results": {"notes": ["Within 1.5 eV of the Fermi level the density of states, per eV and atom and averaged over about 0.1 eV, is highest (0.92) at −1.10 eV. Within 1.5 eV of the Fermi level it is lowest (0.38) at +0.05 eV."]}, "run_times": {"this_property": ["Our DFT code, r²SCAN single point with density of states (10 atoms, 11×11×11 k-mesh, 21×21×21 k-mesh for the density of states): 8.5 min on 16 vCPUs (Intel Xeon)."]}}